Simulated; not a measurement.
{"property": "adsorption energy", "adsorbate": "Si2H6", "adsorbate_name": "disilane", "adsorbate_formula": "H6Si2", "surface": "a free monolayer of WSe₂", "series": ["Adsorption of Si2H6 on layered materials, changing the material"], "definition": "The energy of the slab with one adsorbate, less those of the relaxed clean slab and the free adsorbate, so that a negative one means binding. It has no zero-point, thermal or spin–orbit term.", "method": "Plane-wave PAW DFT, with a dipole correction and Gaussian smearing of 0.01 eV, extrapolated to none. r²SCAN+rVV10 relaxed the slabs at a cutoff of 570 eV with a shifted 2×2 mesh. rev-vdW-DF2, RPBE-D3, HSE06-D3 and ωB97M-V are self-consistent single points on those structures, at 510 eV (570 for ωB97M-V). D3 is the dftd3 library's, with zero damping for RPBE and Becke–Johnson damping for HSE06. The free adsorbate is in a box, at Γ. The DFT code's cutoffs are the middle of a smooth edge, and its single points have its search for lower electronic states. The slab's runs have no spin, and that with the adsorbate was tested for a magnetic state.", "slab": "The sheet has the bulk crystal's lattice, and one atom is held so that it can't drift. Its cell has 32 Se and 16 W, and one adsorbate on one side, which is 0.66 per nm².", "search": "The learned potential PET-MAD with D3 proposed poses from 80 starts and 48 further moves. DFT took a few steps in 10 trials, and went on to relax 4. The search was for the whole molecule, and didn't look for its reactions, whose products may lie much lower. Starts were put in contact, so a barrier may lie between the gas and a structure here.", "known_errors": "Against 9 measured energies of hydrocarbons, N₂ and CO on graphite or graphene, r²SCAN+rVV10 passed our check. It missed them by 0.01 eV on average (3% of their mean), and changes between like cases by 0.02 eV (7%). The other methods' errors in the energies were 6% in rev-vdW-DF2 and 6% in RPBE-D3. None of those adsorbates had Si, so this case counts as unchecked. In 76 adsorptions of molecules on silicon and, less often, its oxide and nitride, mostly weak ones, the mean differences from our values corrected to CCSD(T) were 8% (0.05 eV) for r²SCAN+rVV10, 10% for rev-vdW-DF2, 12% for ωB97M-V, 15% for RPBE-D3 and 17% for HSE06-D3. In 70 random cases, two searches that were at least as thorough as this one differed by over 0.05 eV in five (by up to 1.2 eV, or about 50%), and in a sixth only one of them found a minimum with the molecule whole. So a lower structure is missed in a few per cent or more. In 25 cases, 1.3 to 2 times the area moved the energy by 0.02 eV on average (1%), and 0.19 at most. In 27 cases on nine crystalline faces, a slab half as thick again moved it by 0.01 eV on average (1%) and 0.08 at most, but on rutile TiO₂(110) the thickness moved it by up to 0.3 eV (12%).", "adsorption_energy_eV": {"r²SCAN+rVV10": -0.28, "rev-vdW-DF2": -0.28, "RPBE-D3": -0.38, "HSE06-D3": -0.55, "ωB97M-V": -0.39}, "agreement": "The 5 functionals agree on the sign. They span 0.27 eV, or 96% of r²SCAN+rVV10's value.", "in_r²SCAN+rVV10": {"geometry": {"about": "A bond here is a distance within 0.4 Å of the sum of two covalent radii, or 0.3 Å with H.", "binding": "No atom of it is within bonding distance of the surface, and it has no ordinary hydrogen bond.", "pair_that_comes_nearest_to_a_bond_ang": {"adsorbate Si to surface Se": 3.71}, "height_of_its_lowest_Si_over_the_outermost_Se_ang": 3.52, "its_most_changed_bonds_free_and_adsorbed_ang": {"Si–Si": [[2.335, 2.348]], "Si–H": [[1.485, 1.486], [1.485, 1.486], [1.485, 1.486], [1.485, 1.486]]}, "largest_move_in_the_slab_but_for_H_ang": {"Se": 0.01}, "shortest_distance_to_its_periodic_images_ang": 9.57}, "parts_of_the_energy_eV": {"straining_the_slab": 0.0, "straining_the_adsorbate": 0.05, "joining_the_two_in_those_shapes": -0.33}, "rVV10's_term_within_the_whole_eV": -0.24, "bader_charges_e": {"warning": "Some basins in these runs were ill defined or lay off the nuclei, so these charges are less sure than usual.", "net_on_the_adsorbate's_atoms": -0.01}, "dipole_of_the_free_adsorbate_debye": 0.0, "shift_of_the_vacuum_level_on_adsorption_eV": 0.0, "structure": {"about": "In Å, from the slab's nearest atom, with z along the outward normal.", "cell_ang": [[13.2, 0.0, 0.0], [-6.6, 11.431, 0.0], [0.0, 0.0, 24.0]], "adsorbate": ["Si 1.04 3.90 3.53", "H -0.23 3.77 2.78", "H 0.72 4.30 4.93", "H 1.85 4.98 2.91", "Si 2.22 1.87 3.52", "H 2.45 1.38 4.91", "H 3.55 2.03 2.87", "H 1.46 0.82 2.78"], "nearest_atoms_of_the_slab": ["Se 0.00 0.00 0.00", "Se -1.65 2.86 0.00", "Se 4.96 2.86 0.00", "Se 3.30 5.72 0.00", "Se 0.00 5.72 0.00", "Se 3.30 0.00 0.00", "Se 1.65 2.86 0.00", "W 0.00 3.81 -1.66", "W 1.65 0.95 -1.66", "Se -3.30 5.72 0.00"]}}, "orbital_levels_from_the_vacuum_eV": {"about": "A thin slab's edges differ from a thick crystal's, and may be those of either face. An empty level within 1.2 eV of the vacuum is left out.", "r²SCAN+rVV10": {"clean_slab_over_the_whole_zone": {"highest_filled": -5.35, "lowest_empty": -3.65}, "free_adsorbate": {"highest_filled": -7.5}, "clean_slab_on_the_mesh": {"highest_filled": -5.4, "lowest_empty": -3.58}, "with_the_adsorbate_on_the_mesh": {"highest_filled": -5.4, "lowest_empty": -3.57, "shares_of_those_on_the_adsorbate": [0.0, 0.0]}}, "HSE06": {"clean_slab_over_the_whole_zone": {"highest_filled": -5.48, "lowest_empty": -3.44}, "free_adsorbate": {"highest_filled": -8.0}, "clean_slab_on_the_mesh": {"highest_filled": -5.54, "lowest_empty": -3.36}, "with_the_adsorbate_on_the_mesh": {"highest_filled": -5.55, "lowest_empty": -3.37, "shares_of_those_on_the_adsorbate": [0.0, 0.0]}}}, "runs_below": "They are those on the slab with its adsorbate, and any that ran out of memory. The references' had like inputs, and are left out with their warnings. The first steps were stopped after six on purpose, which the DFT code can call a failure.", "run_times": ["search for poses with the learned potential PET-MAD-S 1.6.0 and D3 (56 atoms): 585 s on 16 vCPUs (AMD EPYC).", "r²SCAN+rVV10 first steps from several poses in the DFT code, 3 runs (56 atoms): 825 to 1,433 s each on 8 vCPUs (Intel Xeon).", "r²SCAN+rVV10 relaxation, 4 runs (56 atoms): 66 to 74 s each on 8 vCPUs (AMD EPYC).", "r²SCAN+rVV10 single point, 2 runs (56 atoms): 342 to 677 s each on 16 vCPUs (AMD EPYC).", "rev-vdW-DF2 and RPBE single points (56 atoms): 92 s on 8 vCPUs (Intel Xeon).", "run in the DFT code that needed more memory, 2 runs: 1,412 to 1,686 s each on 8 vCPUs (Intel Xeon).", "HSE06 single point (56 atoms): 685 s on 16 vCPUs (AMD EPYC).", "ωB97M-V single point (56 atoms): 3,777 s on 16 vCPUs (Intel Xeon)."]}